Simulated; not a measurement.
{"fragment": "cyclo[CH2CH2CH2CH2CH2CH2]", "formula": "C6H12", "face": "C49-TiSi₂(021)", "about": "Part of a network of reactions for the thermal atomic layer deposition of TiSi2 on itself. The slab was cut from the crystal at rev-vdW-DF2's lattice (a = 3.537, b = 13.585, c = 3.572 Å), and is 8.6 Å thick, with its lowest 56% of atoms held and Si outermost. In rev-vdW-DF2 it had the lowest surface energy, by only 0.1%, of 34 endings of 9 low-index faces that aren't polar, each in its smallest cell, at chemical potentials midway between those of the film's equilibria with its two neighbouring solids. In rev-vdW-DF2's tests of this slab with Cl, CO and an adatom, a finer k-mesh than the energies' moved an energy of adsorption by up to 0.010 eV (0.7%), a wider cell (where the site was the same) by 0.01 eV (0.8%), and more held layers by 0.04 eV (3.3%), where the percentages are of those energies' mean size. By rev-vdW-DF2's static energies this ending would take up more Si even at the film's Si-poor limit, so a lone fragment here binds to a face that would probably be partly covered. The solid TiSi2 of a cycle's reactions is the usual form, against which this one's static energy is -0.015 eV an atom in rev-vdW-DF2. The film is taken to be this form of the crystal, though it may grow in another, or be amorphous.", "method": "Plane-wave PAW DFT. rev-vdW-DF2 made the structures and vibrations, from starts that learned potentials proposed, and r²SCAN+rVV10, optB88-vdW and RPBE are single points on those structures. optB88-vdW is close kin to rev-vdW-DF2, so their agreement shows little, and RPBE has no dispersion, so it binds large fragments too weakly. A star marks what is adsorbed. Each fragment is alone in its cell on a clean face, where a film that grows is crowded and rough. Energies are electronic, with no zero-point energy unless they say so. The slab is Ti30Si60, with its lowest 50 atoms held, in a cell of 1.36 nm² by 27.5 Å, with a dipole correction. Its k-mesh is 2×2 shifted for structures and 3×3 for energies, which are extrapolated from a Gaussian smearing of 0.2 eV. Each energy had a search for lower electronic states. rev-vdW-DF2's also tested for a magnet, and the other methods have spin only where it found one. Free molecules and solids were relaxed in rev-vdW-DF2 too, in cells and meshes of their own, and each method has one cutoff for them and the slab. Atoms count as bonded within 1.22 times the sum of their covalent radii plus 0.1 Å, and hollows of different stacking aren't told apart. Wavenumbers are with the slab held still, so by the reduced mass the stretch of a bond to one of its atoms is too low, by up to about half where that atom is much the lighter.", "search": "The learned potential PET-MAD relaxed 112 starts, which were made by docking it at random sites. It then tried 96 changes to the lowest. Another learned potential relaxed 144 more starts. DFT relaxed 5 of the proposed structures.", "known_errors": ["Against 9 binding energies of H, O and small molecules on Ru, Rh and Ir, derived from measurements, the mean absolute error was 0.33 eV (29% of the mean size) in rev-vdW-DF2, 0.49 (43%) in r²SCAN+rVV10, 0.33 (29%) in optB88-vdW and 0.29 (25%) in RPBE. In rev-vdW-DF2, all of them were too strong. RPBE's error is mostly that of NH₃ and two alkanes, which it binds too weakly or not at all. In rev-vdW-DF2, 7 differences between them of over 0.2 eV (0.61 on average) were 25% off, and 100% had the right sign. So rev-vdW-DF2 missed our pass mark (0.2 eV and 25%, with differences under 50% off and 85% right in sign). Trends between faces are barely tested. No measured case had a halogen, a precursor or a large ligand, or was on Mo or a compound.", "A random 75 early fragments were searched again, about three times as hard and from another seed. In rev-vdW-DF2 that found a state over 0.1 eV lower (3% of a mean formation energy) in 6 of them, by at most 0.8 eV. The larger ones among them had had about 50 to 65 starts on PET-MAD, where later ones have 112."], "adsorption_energy_eV": {"reaction": "cyclo[CH2CH2CH2CH2CH2CH2](g) → cyclo[CH2CH2CH2CH2CH2CH2]*", "rev-vdW-DF2": -0.4, "r²SCAN+rVV10": -0.39, "optB88-vdW": -0.51, "RPBE": 0.24, "range": "0.75 eV, 195% of their mean size (0.12 eV without RPBE)", "signs": "differ, but only by RPBE's"}, "formation_energy_eV": {"reaction": "6 CH4(g) → cyclo[CH2CH2CH2CH2CH2CH2]* + 6 H2(g)", "rev-vdW-DF2": 3.41, "r²SCAN+rVV10": 3.95, "optB88-vdW": 3.32, "RPBE": 4.96, "range": "1.64 eV, 42% of their mean size (0.63 eV without RPBE)", "signs": "agree"}, "desorption": {"about": "Whole, by detailed balance with an ideal gas, assuming that every collision sticks with no barrier, on 15 sites a nm². It may react sooner. The adsorbate's atoms vibrate harmonically on a rigid slab, with imaginary modes and those under 50 cm⁻¹ raised to that, which understates the entropy of what is loosely bound.", "°C": [200, 300, 400], "rev-vdW-DF2_zero_point_change_on_adsorbing_eV": -0.0, "free_energy_of_adsorption_at_10_Pa_eV": {"rev-vdW-DF2": [0.7, 0.92, 1.13], "r²SCAN+rVV10": [0.71, 0.93, 1.15], "optB88-vdW": [0.59, 0.81, 1.02]}, "log10_rate_constant_per_s": {"rev-vdW-DF2": [11.4, 12.0, 12.3], "r²SCAN+rVV10": [11.5, 12.1, 12.4], "optB88-vdW": [10.2, 11.0, 11.5], "range": [1.3, 1.1, 0.9]}, "unbound_at_this_structure_or_too_weakly_bound_for_a_rate_in": ["RPBE"]}, "in_rev-vdW-DF2": {"bonded": "no bond to the slab", "bonds_to_the_slab_Å": "none, and the nearest contact is 2.99 Å", "own_bonds_Å": {"C1–C4": 1.53, "C4–C7": 1.53, "C7–C10": 1.53, "C10–C13": 1.53, "C1–C16": 1.53, "C13–C16": 1.53}, "bader_charge_e": -0.06, "bader_charges_e": {"C1": 0.05, "C4": 0.04, "C7": 0.04, "C10": 0.04, "C13": 0.05, "C16": 0.04}, "work_function_eV": {"clean": 4.95, "with_it": 4.83}, "largest_move_of_a_slab_atom_Å": 0.03, "wavenumbers_cm-1": "30 38 50 53 61 71 230 233 370 421 422 504 766 769 791 852 854 885 886 1011 1017 1020 1039 1081 1089 1140 1239 1241 1248 1251 1304 1314 1320 1322 1337 1339 1414 1422 1427 1429 1431 1446 2852 2876 2879 2894 2905 2909 2929 2946 2947 2952 2955 2956", "structure_Å": "C1 0.00 0.00 3.83; H2 0.33 -1.02 3.56; H3 0.02 0.05 4.94; C4 0.97 1.03 3.26; H5 1.03 0.89 2.16; H6 1.99 0.86 3.65; C7 0.52 2.47 3.55; H8 1.21 3.19 3.08; H9 0.58 2.65 4.64; C10 -0.91 2.71 3.07; H11 -0.93 2.64 1.96; H12 -1.24 3.73 3.32; C13 -1.89 1.68 3.63; H14 -1.97 1.81 4.73; H15 -2.90 1.84 3.22; C16 -1.43 0.25 3.33; H17 -2.12 -0.49 3.77; H18 -1.45 0.09 2.24"}, "run_times": ["a search for a fragment's poses with the learned potential PET-MAD (108 atoms): 711 s on 16 vCPUs (AMD EPYC).", "relaxations with a learned potential, and not DFT (108 atoms): 17 s on one shared H100.", "rev-vdW-DF2 relaxation of a slab, 6 runs (90 to 108 atoms): 52 to 413 s each on 16 vCPUs (AMD EPYC, Intel Xeon).", "rev-vdW-DF2 single point on a slab, with a search for lower electronic states, 3 runs (90 to 108 atoms): 22 to 544 s each on 16 vCPUs (AMD EPYC, Intel Xeon).", "r²SCAN+rVV10 single point on a slab, with a search for lower electronic states, 2 runs (90 to 108 atoms): 124 to 184 s each on 16 vCPUs (AMD EPYC).", "optB88-vdW single point on a slab, with a search for lower electronic states, 2 runs (90 to 108 atoms): 57 to 68 s each on 16 vCPUs (AMD EPYC, Intel Xeon).", "RPBE single point on a slab, with a search for lower electronic states, 2 runs (90 to 108 atoms): 38 to 42 s each on 16 vCPUs (AMD EPYC).", "rev-vdW-DF2 force constants of an adsorbate by finite differences in the DFT code, 3 runs (108 atoms): 616 to 1,280 s each on 16 vCPUs (AMD EPYC, Intel Xeon)."]}